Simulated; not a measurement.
{"formula": "CaBi2TcO6", "space_group": "P2_1/c", "property": "Bader charges", "method": {"name": "r²SCAN, with Bader's analysis of the density", "program": "our DFT code", "known_error": "In our tests on over 100 crystals, our DFT code's and VASP's mean charges of an element differed by 0.01 e in the median, and by about 0.3 e at most, in perchlorates, where our DFT code's match a calculation with all the electrons."}, "notes": ["A Bader charge is not an oxidation state: in a salt it's usually smaller, and in an alloy it also counts how the atoms share the space.", "Our own script averages the atoms' charges, and gives any maximum of the density on a bond between two like atoms of a non-metal or metalloid to those atoms.", "The values leave out spin–orbit coupling.", "The remaining notes are on the crystal's structure and ground state.", "With spin–orbit coupling a gap in r²SCAN is usually too narrow, so it needn't be nearer the real one than the gap without.", "r²SCAN can choose the wrong magnetic order, or give one to a crystal that really has none."], "caution": "The crystal's structure or ground state is in some doubt; see the notes after the results.", "structure": {"cell": {"a": 5.561, "b": 6.068, "c": 9.755, "beta": 123.87}, "sites": [["Ca", "2a", 0, 0, 0], ["Bi", "4e", 0.2299, 0.0412, 0.7418], ["Tc", "2d", 0.5, 0, 0.5], ["O", "4e", 0.1403, 0.1616, 0.4538], ["O", "4e", 0.2766, 0.7113, 0.4298], ["O", "4e", 0.4023, 0.0544, 0.2689]], "relaxed_in": "r²SCAN", "starting_structure": "a calculated one from the Alexandria database"}, "values": {"mean_charges_e": {"Ca": 1.59, "Bi": 1.9, "Tc": 2.09, "O": -1.25}, "mean_basin_volumes_Å3": {"Ca": 11.3, "Bi": 17.8, "Tc": 10.6, "O": 13.2}}, "ground_state": {"method": "r²SCAN", "program": "our DFT code", "energy_above_hull_meV_per_atom": 49, "magnetic_order": "antiferromagnetic"}, "notes_on_the_results": {"notes": ["The remaining notes are on the crystal's structure and ground state.", "Without a U, the gap in r²SCAN of a compound with moments on an open d shell can be several times too narrow."]}, "run_times": {"this_property": ["Our DFT code, r²SCAN single point with Bader charges (20 atoms, 140 k-points, spin-polarised): 74 s on 16 vCPUs (Intel Xeon)."]}}